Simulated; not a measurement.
{"formula": "C12H12Cl6Cu2Zr", "space_group": "P2_1/m", "property": "orbital make-up of the electronic states", "method": {"name": "r²SCAN+rVV10, with Löwdin's projections of the states", "program": "our DFT code", "known_error": "In our tests on 61 crystals, our DFT code and VASP agreed within 0.05 eV on a centre and 1 point on a share nine times in ten, but another choice of orbitals often changes a share by 10 to 60% of itself, and typically moves a centre by 0.1 eV, or by 0.3 for an early metal's d and 0.7 for a metal's p."}, "notes": ["Our DFT code projects the states on free atoms' orbitals, made orthogonal by Löwdin's method, and our own script averages over energy, so counts and shares are approximate.", "A shell's centre is the mean energy of the middle 80% of its filled states, over all its element's atoms, and its marks are the means around their 10% and 90% points. Its count includes its share of the bonds, so a formally empty shell has one too.", "Energies are from the valence-band top, and states are counted down to −12 eV, or −17 for Zr 4d, C 2p and Cl 3p. A shell may have gaps between its marks, so its centre is a mean and needn't be a level. Weight in a distant band can pull a mark far out, and the centre too.", "The shares of the highest filled and the lowest empty state are means over any states that are degenerate with them. Those within 0.3 eV can differ, since a flatter band nearby can outweigh that state.", "The rest of the states lies in shells that aren't named, such as most elements' outer s, or in no orbital, as between the atoms. Most metals' empty p shells aren't projected on, so their neighbours' counts and shares take in part of that weight.", "The remaining notes are on the crystal's structure and ground state.", "r²SCAN binds monovalent Cu in halides too weakly against divalent Cu and the metal, by 0.3 to 0.5 eV for each Cu atom in our tests against measurement. So it makes the real CuCl, CuBr and CuI unstable, and halides with less Cu too stable.", "r²SCAN+rVV10 puts Cu's and Ag's filled d levels too high, so such a compound's gap is typically 0.6 to 1.1 eV too narrow, and can close."], "values": {"filled_shells": {"Zr 4d": {"electrons_per_atom": 2.4, "centre_eV": null, "lower_mark_eV": null, "upper_mark_eV": -1.9}, "Cu 3d": {"electrons_per_atom": 9.7, "centre_eV": -0.89, "lower_mark_eV": -3.1, "upper_mark_eV": -0.2}, "C 2p": {"electrons_per_atom": 3.1, "centre_eV": null, "lower_mark_eV": null, "upper_mark_eV": -1.4}, "H 1s": {"electrons_per_atom": 0.7, "centre_eV": -5.9, "lower_mark_eV": -9.9, "upper_mark_eV": -3.1}, "Cl 3p": {"electrons_per_atom": 5.5, "centre_eV": -3.47, "lower_mark_eV": -4.8, "upper_mark_eV": -1.7}}, "shares_within_0.3_eV_of_the_valence_band_top_percent": {"Cu 3d": 61, "C 2p": 24, "Cl 3p": 13, "the rest": 2}, "shares_within_0.3_eV_of_the_conduction_band_bottom_percent": {"Zr 4d": 76, "Cl 3p": 16, "Cu 3d": 2, "C 2p": 1, "the rest": 4}, "shares_of_the_highest_filled_state_percent": {"Cu 3d": 53, "C 2p": 30, "Cl 3p": 16, "the rest": 1}, "shares_of_the_lowest_empty_state_percent": {"Zr 4d": 75, "Cl 3p": 13, "Cu 3d": 3, "C 2p": 2, "the rest": 6}}, "structure": {"cell": {"a": 5.901, "b": 10.97, "c": 13.296, "beta": 93.12}, "sites": [["Zr", "2e", 0.0812, 0.25, 0.2518], ["Cu", "2e", 0.398, 0.25, 0.0713], ["Cu", "2e", 0.7384, 0.25, 0.4235], ["C", "4f", 0.0362, 0.1861, 0.8521], ["C", "4f", 0.1425, 0.6856, 0.4283], ["C", "4f", 0.2255, 0.1222, 0.8879], ["C", "4f", 0.3228, 0.6223, 0.3871], ["C", "4f", 0.4229, 0.1854, 0.9221], ["C", "4f", 0.4969, 0.6862, 0.3455], ["H", "4f", -0.0061, 0.6364, 0.4507], ["H", "4f", 0.1124, 0.6373, 0.1774], ["H", "4f", 0.226, 0.0234, 0.8869], ["H", "4f", 0.3228, 0.5235, 0.3869], ["H", "4f", 0.366, 0.1374, 0.6876], ["H", "4f", 0.4196, 0.6355, 0.0642], ["Cl", "2e", 0.3392, 0.25, 0.4059], ["Cl", "2e", 0.8299, 0.25, 0.0994], ["Cl", "4f", 0.1475, 0.5869, 0.6728], ["Cl", "4f", 0.3165, 0.0895, 0.1739]], "relaxed_in": "r²SCAN+rVV10", "starting_structure": "a measured one from the Crystallography Open Database"}, "ground_state": {"method": "r²SCAN+rVV10", "program": "our DFT code", "energy_above_hull_meV_per_atom": 93, "magnetic_order": "none"}, "notes_on_the_results": {"notes": ["Part of Zr 4d lies far down, among the s bands, which pull its lower mark down to −13.2 eV, and can pull its centre too, which comes out at −4.85 eV, so neither is given as a value.", "Part of C 2p lies far down, among the s bands, which pull its lower mark down to −10.9 eV, and can pull its centre too, which comes out at −5.15 eV, so neither is given as a value.", "The remaining notes are on the crystal's structure and ground state.", "Its volume ends 7% smaller than in the measured structure from which it began. The calculation leaves out thermal and zero-point expansion."]}, "run_times": {"this_property": ["Our DFT code, r²SCAN+rVV10 single point with density of states (66 atoms, 45 k-points, 250-point k-mesh for the density of states): 3.0 min on 16 vCPUs (AMD EPYC)."]}}